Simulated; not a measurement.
{"formula": "Ca4Mg3Ag", "space_group": "P4/mmm", "property": "surface energy and work function", "of": {"face": "(0 0 1)", "terminations": ["Ca, with Mg at 2.04 Å, Ca at 4.07 Å, Mg at 6.10 Å, Ca at 8.17 Å and Ag at 9.92 Å beneath it as cut", "Mg, with Ca at 2.07 Å and Ag at 3.83 Å beneath it as cut"]}, "method": {"name": "r²SCAN on a slab", "program": "dft", "known_error": "In our r²SCAN tests, work functions were 0.2 eV too low on average and up to 0.7 (37 faces of 16 crystals), and five elements' mean surface energies within 21% of measurement; compounds' are untested."}, "notes": ["The surface stress is rough: in our test on one face of a metal, it went from 0.8 to 1.9 N/m with the mesh and the thickness.", "The cut breaks 26.7 Ca–Mg (3.41 Å) bonds per nm², for the two new faces together.", "The slab's two sides differ, so its energy and stress are their means, and any pair of numbers is in the order of the terminations.", "The slab is bare and stoichiometric. A learned potential (PET-OMat) chose its cut and starting positions, from which r²SCAN relaxed it, with its middle held. A reconstruction may have been missed, and no other thickness was tried."], "structure": {"cell": {"a": 3.874, "c": 15.772}, "sites": [["Ca", "2g", 0, 0, 0.1291], ["Ca", "2g", 0, 0, 0.389], ["Mg", "1c", 0.5, 0.5, 0], ["Mg", "2h", 0.5, 0.5, 0.2574], ["Ag", "1d", 0.5, 0.5, 0.5]], "relaxed_in": "r²SCAN", "starting_structure": "a calculated one from the Alexandria database", "slab": {"atoms": 8, "thickness_A": 15.8, "surface_cell": {"a": 3.87, "b": 3.87, "gamma": 90.0}}}, "values": {"mean_surface_energy_J_per_m2": 0.7, "work_function_eV": [2.91, 3.29], "mean_tensile_surface_stress_averaged_over_directions_N_per_m": 0.8, "outer_atoms_move_out_from_slab_middle_A": [{"Ca": -0.01}, {"Mg": 0.04}]}, "ground_state": {"method": "r²SCAN", "program": "dft", "energy_above_hull_meV_per_atom": 42, "magnetic_order": "none"}, "notes_on_the_results": {"notes": ["Another cut of this face gives 0.69 J/m², as the mean of its two sides."]}, "run_times": {"this_property": ["The learned potential PET-OMat, first guess at the structure, which DFT may not use (8 atoms): 7 s on 4 vCPUs (Intel Xeon).", "The learned potential PET-OMat, screening and relaxations of candidate slabs, 3 runs (at most 112 atoms): from 22 s (1 face) to 4.7 min (15 faces) on 16 vCPUs (AMD EPYC), summing to 5.8 min.", "r²SCAN relaxation in a fixed cell, 3 runs (cell with vacuum): from 43 s (24 atoms, 30 k-points, 3 steps) to 98 s (32 atoms, 20 k-points, 4 steps) on 16 vCPUs (Intel Xeon), summing to 3.5 min.", "r²SCAN relaxation in a fixed cell, 2 runs (8 atoms, 100 k-points, cell with vacuum): 30 s (3 steps) and 40 s (4 steps) on 4 vCPUs (Intel Xeon).", "r²SCAN single point, 3 runs (cell with vacuum): from 68 s (24 atoms, 56 k-points) to 2.1 min (32 atoms, 42 k-points) on 16 vCPUs (Intel Xeon), summing to 5.0 min.", "r²SCAN single point, 5 runs (8 atoms): from 37 s (980 k-points) to 86 s (1,008 k-points) on 4 vCPUs (Intel Xeon), summing to 4.8 min.", "Together these used 4.2 vCPU-hours.", "These runs were for 5 cuts of its faces together."]}}